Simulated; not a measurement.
{"formula": "CrBe12", "space_group": "I4/mmm", "property": "relaxed structure and formation energy", "method": {"name": "r²SCAN", "program": "dft", "known_error": "On magnetic metals in our tests, it missed measured formation enthalpies by 0.08 eV per atom and volumes by 2% on average. Its competing phases and elements may have used one too. Put on one zero, their energies agreed within 0.13 meV per atom in nine of ten, but about one magnetic run in fifty ended in another state."}, "notes": ["A learned potential took the relaxation's first steps, and DFT finished it. No distortion of lower symmetry was looked for, except any that an order of spins or orbitals brings, so the crystal may be unstable against one.", "The hull is built from a list of measured and predicted phases of these elements, in the same method. Most of those were relaxed by a learned potential and then loosely by DFT, which in a few left the potential's cell as it was.", "In our tests the cohesive energies of 22 transition metals missed by 0.4 eV per atom on average, and a compound carries its elements' errors in proportion.", "The states at the Fermi level are averaged over about 0.1 eV.", "A label such as Be1 counts that element's sites, in the structure's order.", "The formation energy is relative to antiferromagnetic bcc Cr and hcp Be.", "Our list of phases has no other structure of this formula, so none was compared.", "r²SCAN puts the magnetic metals Cr, Fe and Co too low in energy beside many of their compounds, so one that has been made can seem unstable, most of all where that element is among its competing phases. In our tests, the formation energies of CoSb, Co₂P, Zr₂Co, HfCo₂, FeGe, FeSi and Cr₃Si lay about 0.1 to 0.2 eV per atom above measured ones, but those of Pt's alloys with Cr or Fe (CrPt₃, FePt, FePt₃ and Fe₃Pt) lay about as far below.", "r²SCAN can give a metal moments that are too large, or that the real one lacks, and can choose the wrong order."], "structure": {"cell": {"a": 7.229, "c": 4.118}, "sites": [["Cr", "2a", 0, 0, 0], ["Be", "8f", 0.25, 0.25, 0.25], ["Be", "8i", 0.349, 0, 0], ["Be", "8j", 0.2871, 0.5, 0]], "relaxed_in": "r²SCAN", "before_relaxation": {"source": "a calculated one from the Materials Project", "space_group": "I4/mmm", "cell": {"a": 7.236, "c": 4.125}, "sites": [["Cr", "2a", 0, 0, 0], ["Be", "8f", 0.25, 0.25, 0.25], ["Be", "8i", 0.3493, 0, 0], ["Be", "8j", 0.287, 0.5, 0]]}}, "values": {"formation_energy_eV_per_atom": -0.057, "energy_above_hull_meV_per_atom": 7, "cohesive_energy_eV_per_atom": 3.83, "band_gap_eV": 0.0, "states_at_fermi_level_per_eV_per_atom": 0.19, "unenhanced_sommerfeld_coefficient_mJ_per_K2_per_mol_of_atoms": 0.44, "density_g_per_cm3": 2.47, "volume_Å3_per_atom": 8.28, "magnetic_order": "ferromagnetic", "kind_of_order_is_decided_in_this_method": true, "net_moment_μB_per_formula_unit": 1.93, "dimensions_of_bonding": 3, "is_polar": false, "nearest_neighbours_Å": {"Be–Be": 2.06, "Cr–Be": 2.52}, "neighbours": {"Cr": "20 Be (4 at 2.52, 8 at 2.57 and 8 at 2.76 Å)", "Be1": "10 Be (2 at 2.06, 4 at 2.10 and 4 at 2.20 Å) and 2 Cr at 2.76 Å [icosahedron]", "Be2": "13 Be at 2.18 to 2.57 Å and 1 Cr at 2.52 Å", "Be3": "10 Be at 2.10 to 2.35 Å and 2 Cr at 2.57 Å [distorted icosahedron]"}, "lowest_mixture_of_other_formulas": [{"formula": "Be", "share_of_atoms": 0.769}, {"formula": "CrBe2", "space_group": "Fd-3m", "share_of_atoms": 0.231, "formation_energy_eV_per_atom": -0.278, "structure_is_from": "our own calculations"}], "energy_above_that_mixture_meV_per_atom": 7}, "measured": ["Measured: Sommerfeld coefficient 0.138 mJ/(K²·mol of atoms).", "Measured: band gap 0 eV (a metal, no gap).", "Measured: density 2.43 g/cm³ (298 K).", "Measured: density 2.437 g/cm³ (X-ray density).", "Measured: saturation moment per atom 0.023 μB (Mn12Th type)."], "notes_on_the_results": {"notes": ["The relaxed crystal is itself among the listed phases, one from the Materials Project, and the Materials Project or the COD lists a sample in its space group."]}, "run_times": {"relaxation_and_ground_state": ["r²SCAN single point, 3 runs (13 atoms): from 5 s (96 k-points, spin-polarised) to 8 s (384 k-points, spin-polarised, light settings) on 4 vCPUs (AMD EPYC), summing to 18 s.", "r²SCAN single point, 9 runs (spin-polarised): from 5 s (26 atoms, 192 k-points, light settings) to 31 s (52 atoms, 216 k-points) on 16 vCPUs (AMD EPYC), summing to 1.9 min.", "r²SCAN relaxation, 5 runs (spin-polarised): from 9 s (13 atoms, 360 k-points, 6 steps) to 37 s (52 atoms, 216 k-points, 6 steps) on 16 vCPUs (AMD EPYC), summing to 96 s.", "r²SCAN single point (52 atoms, 216 k-points, spin-polarised): 1.8 min on 16 vCPUs (AMD EPYC).", "r²SCAN relaxation (52 atoms, 216 k-points, spin-polarised, 5 steps): 3.8 min on 32 vCPUs (AMD EPYC).", "r²SCAN single point with band energies (13 atoms, 864 k-points, bands at 195 k-points, spin-polarised): 12 s on 16 vCPUs (AMD EPYC).", "Together these used 3.5 vCPU-hours."]}}